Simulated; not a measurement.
{"formula": "Cu2CdGeTeSe3", "space_group": "Cm", "property": "self-trapping of a carrier as a small polaron", "of": {"carrier": "electron"}, "method": {"name": "r²SCAN+rVV10 supercell at one k-point, searched from several distortions in PBEsol, with the carrier's self-interaction avoided by taking its energy from an orbital of the distorted, neutral cell and its forces from a run with a twentieth of it", "program": "VASP 6.6.1, with our DFT code for the permittivities", "known_error": "In 34 cases in oxides and halides, of which only three were free holes, it agreed with measurement on whether a carrier traps itself."}, "notes": ["A starting distortion around a single atom was calculated for Ge and Cu, and for no other element.", "Only a few of the crystal's bonds and sites were distorted, so a trap elsewhere isn't ruled out.", "The values leave out spin–orbit coupling.", "The remaining notes are on the crystal's structure and ground state.", "The ground state's two gaps alone don't show whether spin–orbit coupling has inverted the bands.", "r²SCAN+rVV10 puts Cu's and Ag's filled d levels too high, so such a compound's gap is typically 0.6 to 1.1 eV too narrow, and can close."], "values": {"trapping_energy_eV": 0.0}, "structure": {"cell": {"a": 8.29, "b": 8.259, "c": 6.937, "beta": 125.91}, "sites": [["Cu", "4b", 0, 0.2365, 0], ["Cd", "2a", 0.4921, 0, 0.4749], ["Ge", "2a", 0.978, 0, 0.4824], ["Te", "2a", 0.3632, 0, 0.7678], ["Se", "2a", 0.8868, 0, 0.7536], ["Se", "4b", 0.3545, 0.2704, 0.2157]], "relaxed_in": "r²SCAN+rVV10", "starting_structure": "a calculated one from the Open Quantum Materials Database"}, "ground_state": {"method": "r²SCAN+rVV10", "program": "our DFT code", "energy_above_hull_meV_per_atom": 17, "magnetic_order": "none"}, "notes_on_the_results": {"notes": ["The supercell has 48 atoms, and its images lie 10.8 Å apart. In that cell, at one mean-value k-point, away from Γ, VASP relaxed two starting distortions with PBEsol, in which none bound the electron, and then the likeliest of them with r²SCAN+rVV10. In r²SCAN+rVV10, at that k-point, the undistorted cell's lowest empty orbital is 44% on Se, 25% on Ge, 15% on Te, 10% on Cu and 7% on Cd, counting only what lies within spheres about the atoms, which would miss much of it if it is s-like.", "No self-trapped electron was found. From the likeliest starting structure it spread too far to count as localised in both functionals, even when the forces that it exerts on the atoms were artificially increased. So the trapping energy is given as 0. A large polaron, wider than the cell, isn't ruled out."]}, "run_times": {"this_property": ["Our DFT code, r²SCAN single point, 2 runs (8 atoms): 12 s (60 k-points) and 26 s (200 k-points) on 4 vCPUs (AMD EPYC).", "Our DFT code, r²SCAN single point with band energies (8 atoms, 128 k-points, bands at 172 k-points): 19 s on 16 vCPUs (AMD EPYC).", "Our DFT code, r²SCAN single point with band energies (8 atoms, 128 k-points, bands at 15 k-points): 20 s on 4 vCPUs (AMD EPYC).", "Our DFT code, r²SCAN DFPT permittivity and Born charges with their ground state (8 atoms, 45 k-points): 3.2 min on 16 vCPUs (AMD EPYC).", "Our DFT code, r²SCAN DFPT Γ-point phonons with their ground state (8 atoms, 45 k-points): 16 min on 16 vCPUs (AMD EPYC)."]}}